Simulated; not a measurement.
{"formula": "Sc3CuC2", "space_group": "P6_3/mmc", "property": "optical response and colour of a metal", "method": {"name": "r²SCAN", "program": "dft", "known_error": "In our tests on 21 metals, its reflectance near 633 nm missed the measured one by 4 percentage points in the median, but by 19 to 28 in copper, TiN and AuAl₂, and in an earlier test by 38 in VN."}, "notes": ["The spectrum is that of independent particles, without local fields or spin–orbit coupling. The free electrons' damping isn't calculated, but taken as 0.1 eV. The transitions between bands are smeared by 0.1 eV, and their lifetimes, which would smooth peaks and dips, are left out.", "A reflectance is a flat surface's at normal incidence, and the colour is that of its mirror reflection in daylight. They and ε are means over polarisations. The film is free-standing and has that mean ε, and the sunlight is AM1.5G. The sphere is far smaller than the wavelength, and a value for a range is a mean over photon energy."], "caution": "Some of these results are doubtful; see the notes after them.", "values": {"unscreened_plasma_energy_of_free_electrons_eV": null, "polarisation_of_plasmon_and_onset": "none, as they are those of the mean ε", "lowest_plasmon_eV": null, "interband_onset_eV": null, "reflectance_percent": {"450 nm": 54, "550 nm": 62, "633 nm": 62, "650 nm": 62}, "permittivity_at_633_nm": {"ε1": -4.0, "ε2": 31}, "interband_ε2": {"0.5 eV": 1.6, "0.75 eV": 5.6, "1 eV": 24, "1.25 eV": 26, "1.5 eV": 38, "2 eV": 29, "3 eV": 8.4, "5 eV": 5.6}, "plasmonic_quality_−ε1/ε2_at_633_nm": 0.13, "colour_CIELAB": {"L*": 83, "a*": -2, "b*": 6, "C*": 6}, "sunlight_absorbed_by_an_opaque_piece_percent": 43, "daylight_through_a_10_nm_film_percent": 20, "width_of_hyperbolic_range_eV": 0.0, "absorption_of_a_small_sphere_in_water_um2_per_um3": {"400 to 700 nm": 19, "700 to 1350 nm": 2.5}, "mean_interband_ε2_from_800_to_2500_nm": 20}, "structure": {"cell": {"a": 3.36, "c": 18.651}, "sites": [["Sc", "2a", 0, 0, 0], ["Sc", "4f", "1/3", "2/3", 0.1335], ["Cu", "2b", 0, 0, 0.25], ["C", "4f", "1/3", "2/3", 0.5773]], "relaxed_in": "r²SCAN", "starting_structure": "a calculated one from the Open Quantum Materials Database"}, "ground_state": {"method": "r²SCAN", "program": "dft", "energy_above_hull_meV_per_atom": 127, "magnetic_order": "none"}, "notes_on_the_results": {"notes": ["In this method it is a semimetal, whose few free carriers depend on how the Fermi level is smeared. Their plasma energy comes out about 0.6 eV (0.7 across c and 0.3 along c), which is too rough to count as a value, and the plasmon gets none either.", "Up to 8 eV, the mean ε₂ of the transitions between bands has local peaks of 38 at 1.6 eV, 6.4 at 5.9 eV and 5.7 at 6.8 eV. It is already over 1 at 0.3 eV, the lowest energy that is looked at, so no onset is given.", "At 633 nm, depending on the polarisation, it reflects 60% across c and 66% along c, a contrast of 6 points.", "Between 0.5 and 5 eV, a small sphere of it in water absorbs with its most prominent peak at 3.23 eV, where its cross-section for each volume is 57 μm² per μm³ and ε is −3.2 + 4.7i for the polarisation that absorbs most. By 5 eV that cross-section has risen further, to 73. The sphere's plasmon needs ε₁ near −3.5 and a small ε₂.", "From 6.83 eV to 7.31 eV, ε₁ is negative for one polarisation and positive for another, and that is the widest of several such stretches. But to count as hyperbolic it has to be larger in size than ε₂ in both, and no such range is 0.05 eV wide. Within that stretch it comes nearest at 7.08 eV, where ε is −1.6 + 5.1i across c and 0.77 + 5.1i along c.", "The remaining notes are on the crystal's structure and ground state.", "The ground state's bands, in r²SCAN, touch or overlap only slightly, and that functional can close a real gap."]}, "run_times": {"this_property": ["r²SCAN single point with independent-particle optics (12 atoms, 242 k-points, 146 bands, k·p interpolation between the k-points): 64 s on 4 vCPUs (AMD EPYC)."]}}